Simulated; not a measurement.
{"formula": "C6H8Br2Cl4N4Pd", "space_group": "C2/c", "property": "electric field gradients and quadrupole couplings", "method": {"name": "r²SCAN+rVV10", "program": "dft", "known_error": "In our tests on 74 crystals, 83 quadrupole couplings of various elements lay typically 10% from the measured ones, and within 25% four times in five, though small ones can be far off."}, "notes": ["The gradients are for atoms at rest. Vzz is the tensor's principal value of largest size. A coupling is the size of eQVzz/h, for the isotope's tabulated quadrupole moment Q (Stone, IAEA, INDC(NDS)-0833, 2021). A site's number counts its element's sites in the structure's order.", "Our tests had no ²H, and no ¹⁴N in a molecule. Where water or a CH₃, NH₃ or NH₄ group turns, a measured coupling is an average, and can be far smaller.", "The remaining notes are on the crystal's structure and ground state.", "In a crystal of molecules, the gap in r²SCAN+rVV10 was typically 35 to 45% narrower than by G₀W₀ in our tests."], "structure": {"cell": {"a": 16.209, "b": 7.189, "c": 14.146, "beta": 115.74}, "sites": [["Pd", "4c", 0.25, 0.25, 0], ["C", "8f", 0.0155, 0.1978, 0.5727], ["C", "8f", 0.03, 0.2682, 0.4918], ["C", "8f", 0.1615, 0.2753, 0.6326], ["N", "8f", 0.0989, 0.2039, 0.6589], ["N", "8f", 0.1209, 0.3153, 0.5307], ["H", "8f", 0.0456, 0.1459, 0.9239], ["H", "8f", 0.1131, 0.1599, 0.7335], ["H", "8f", 0.1519, 0.3719, 0.4874], ["H", "8f", 0.2326, 0.2985, 0.684], ["Br", "8f", 0.0505, 0.3028, 0.1478], ["Cl", "8f", 0.1677, 0.0179, 0.8831], ["Cl", "8f", 0.1799, 0.4735, 0.873]], "relaxed_in": "r²SCAN+rVV10", "starting_structure": "a measured one from the Crystallography Open Database"}, "values": {"sites": {"Pd": {"Vzz_1e21_V_per_m2": null}, "C1": {"Vzz_1e21_V_per_m2": -2.45, "asymmetry": 0.53}, "C2": {"Vzz_1e21_V_per_m2": 2.48, "asymmetry": 0.05}, "C3": {"Vzz_1e21_V_per_m2": -2.24, "asymmetry": 0.13}, "N1": {"Vzz_1e21_V_per_m2": -3.38, "asymmetry": 0.78, "isotope": "14N", "quadrupole_coupling_size_MHz": 1.67, "highest_NQR_line_MHz": 1.58}, "N2": {"Vzz_1e21_V_per_m2": -3.93, "asymmetry": 0.78, "isotope": "14N", "quadrupole_coupling_size_MHz": 1.94, "highest_NQR_line_MHz": 1.83}, "H1": {"Vzz_1e21_V_per_m2": 2.78, "asymmetry": 0.1, "isotope": "2H", "quadrupole_coupling_size_MHz": 0.192, "highest_NQR_line_MHz": 0.149}, "H2": {"Vzz_1e21_V_per_m2": 2.85, "asymmetry": 0.16, "isotope": "2H", "quadrupole_coupling_size_MHz": 0.197, "highest_NQR_line_MHz": 0.155}, "H3": {"Vzz_1e21_V_per_m2": 2.83, "asymmetry": 0.14, "isotope": "2H", "quadrupole_coupling_size_MHz": 0.196, "highest_NQR_line_MHz": 0.154}, "H4": {"Vzz_1e21_V_per_m2": 2.91, "asymmetry": 0.09, "isotope": "2H", "quadrupole_coupling_size_MHz": 0.201, "highest_NQR_line_MHz": 0.155}, "Br": {"Vzz_1e21_V_per_m2": 85.0, "asymmetry": 0.05, "isotope": "79Br", "quadrupole_coupling_size_MHz": 634, "highest_NQR_line_MHz": 317}, "Cl1": {"Vzz_1e21_V_per_m2": 17.2, "asymmetry": 0.03, "Vzz_axis": "towards a neighbouring Pd", "isotope": "35Cl", "quadrupole_coupling_size_MHz": 33.9, "highest_NQR_line_MHz": 17.0}, "Cl2": {"Vzz_1e21_V_per_m2": 18.1, "asymmetry": 0.27, "Vzz_axis": "towards a neighbouring Pd", "isotope": "35Cl", "quadrupole_coupling_size_MHz": 35.8, "highest_NQR_line_MHz": 18.1}}}, "ground_state": {"method": "r²SCAN+rVV10", "program": "dft", "energy_above_hull_meV_per_atom": 184, "magnetic_order": "none"}, "notes_on_the_results": {"notes": ["In 10²¹ V/m², Vzz comes out as −18.1 (asymmetry 0.05) at Pd. That isn't given as a value, since it's what is left of large parts that cancel, on which our codes have disagreed.", "By Löwdin's projections, Cl1's p orbital along the axis of Vzz holds 1.66 electrons, and the two across it 1.94 each on average; Cl2's p orbital along the axis of Vzz holds 1.65 electrons, and the two across it 1.95 each on average. These counts move charge from anions to cations, so they compare only between sites with like neighbours, and to about 0.03 electron. In our tests such counts followed large changes of a gradient, but not always those of about 10%."]}, "run_times": {"this_property": ["r²SCAN+rVV10 single point with electric field gradients (50 atoms, 64 k-points): 20 s on 16 vCPUs (AMD EPYC).", "r²SCAN+rVV10 single point (50 atoms, 64 k-points): 34 s on 16 vCPUs (AMD EPYC).", "Together these used 14 vCPU-minutes."]}}